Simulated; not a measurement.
{"formula": "CaRhAuSi2", "space_group": "I-4m2", "property": "orbital make-up of the electronic states", "method": {"name": "r²SCAN, with Löwdin's projections of the states", "program": "our DFT code", "known_error": "In our tests on 61 crystals, our DFT code and VASP agreed within 0.05 eV on a centre and 1 point on a share nine times in ten, but another choice of orbitals often changes a share by 10 to 60% of itself, and typically moves a centre by 0.1 eV, or by 0.3 for an early metal's d and 0.7 for a metal's p."}, "notes": ["Our DFT code projects the states on free atoms' orbitals, made orthogonal by Löwdin's method, and our own script averages over energy, so counts and shares are approximate.", "A shell's centre is the mean energy of the middle 80% of its filled states, over all its element's atoms, and its marks are the means around their 10% and 90% points. Its count includes its share of the bonds, so a formally empty shell has one too.", "Energies are from the Fermi level, and states are counted down to −12 eV, or −17 for Si 3p. A shell may have gaps between its marks, so its centre is a mean and needn't be a level. Weight in a distant band can pull a mark far out, and the centre too.", "Densities of states are of both spins, and are converged to about 5%, except beside narrow peaks and in dips. Those at the Fermi level are averaged over about 0.1 eV, so beside a steep edge they take in its tail.", "The rest of the states lies in shells that aren't named, such as most elements' outer s, or in no orbital, as between the atoms. Most metals' empty p shells aren't projected on, so their neighbours' counts and shares take in part of that weight.", "The empty d shell of Ca is projected on for the shares, and not for the counts.", "The d shell of Ca is wide enough to take in part of the neighbours' states, so its weight at the Fermi level can be too high.", "These states are calculated without spin–orbit coupling, which would split Au 5d."], "values": {"filled_shells": {"Rh 4d": {"electrons_per_atom": 8.5, "centre_eV": -2.83, "lower_mark_eV": -4.9, "upper_mark_eV": -0.9}, "Au 5d": {"electrons_per_atom": 9.6, "centre_eV": -6.06, "lower_mark_eV": -7.4, "upper_mark_eV": -3.7}, "Si 3p": {"electrons_per_atom": 3.2, "centre_eV": -3.89, "lower_mark_eV": -7.3, "upper_mark_eV": -0.7}}, "states_at_the_fermi_level_per_eV_per_atom": 0.57, "mean_states_per_eV_per_atom_in_ranges_from_the_fermi_level": {"−1.5 to 0 eV": 0.5, "−0.3 to 0 eV": 0.54, "0 to 0.3 eV": 0.51, "0 to 1.5 eV": 0.37}, "shares_at_the_fermi_level_percent": {"Rh 4d": 35, "Si 3p": 31, "Ca 3d": 14, "Au 5d": 7, "the rest": 12}, "states_at_the_fermi_level_per_eV_per_atom_of_its_element": {"Ca 3d": 0.39, "Rh 4d": 1.0, "Au 5d": 0.21, "Si 3p": 0.45}}, "structure": {"cell": {"a": 4.189, "c": 10.011}, "sites": [["Ca", "2a", 0, 0, 0], ["Rh", "2c", 0, 0.5, 0.25], ["Au", "2d", 0, 0.5, 0.75], ["Si", "4e", 0, 0, 0.3806]], "relaxed_in": "r²SCAN", "starting_structure": "a calculated one from the Open Quantum Materials Database"}, "ground_state": {"method": "r²SCAN", "program": "our DFT code", "energy_above_hull_meV_per_atom": 100, "magnetic_order": "none"}, "notes_on_the_results": {"notes": ["Within 1.5 eV of the Fermi level the density of states, per eV and atom and averaged over about 0.1 eV, is highest (0.60) at −1.25 eV. It stays above half of that from −1.53 to +0.78 eV, which reaches beyond those 1.5 eV. Within 1.5 eV of the Fermi level it is lowest (0.26) at the upper end of that range."]}, "run_times": {"this_property": ["Our DFT code, r²SCAN single point with density of states, 2 runs (5 atoms, 9×9×9 k-mesh, 17×17×17 k-mesh for the density of states): 40 to 48 s each on 4 vCPUs (AMD EPYC).", "Of these, the runs added for the analysis of the shells (methods run: r²SCAN) used 3.2 vCPU-minutes.", "Of these, the runs added for the analysis of the Fermi level (methods run: r²SCAN) used 2.7 vCPU-minutes.", "A calculation may also rest on runs that weren't added for it."]}}